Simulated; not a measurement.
{"formula": "Ni3Sn5Sb", "space_group": "P2/m", "property": "orbital make-up of the electronic states", "method": {"name": "r²SCAN, with Löwdin's projections of the states", "program": "our DFT code", "known_error": "In our tests on 61 crystals, our DFT code and VASP agreed within 0.05 eV on a centre and 1 point on a share nine times in ten, but another choice of orbitals often changes a share by 10 to 60% of itself, and typically moves a centre by 0.1 eV, or by 0.3 for an early metal's d and 0.7 for a metal's p."}, "notes": ["Our DFT code projects the states on free atoms' orbitals, made orthogonal by Löwdin's method, and our own script averages over energy, so counts and shares are approximate.", "A shell's centre is the mean energy of the middle 80% of its filled states, over all its element's atoms, and its marks are the means around their 10% and 90% points. Its count includes its share of the bonds, so a formally empty shell has one too.", "Energies are from the Fermi level, and states are counted down to −12 eV, or −17 for Sn 5s, Sn 5p, Sb 5s and Sb 5p. A shell may have gaps between its marks, so its centre is a mean and needn't be a level. Weight in a distant band can pull a mark far out, and the centre too.", "Densities of states are of both spins, and are converged to about 5%, except beside narrow peaks and in dips. Those at the Fermi level are averaged over about 0.1 eV, so beside a steep edge they take in its tail.", "The rest of the states lies in shells that aren't named, such as most elements' outer s, or in no orbital, as between the atoms. Most metals' empty p shells aren't projected on, so their neighbours' counts and shares take in part of that weight.", "These states are calculated without spin–orbit coupling, which would split Sb 5p and Sn 5p.", "The remaining notes are on the crystal's structure and ground state.", "r²SCAN puts grey tin, the reference for Sn, about 0.1 eV per atom too far below white tin, the metal (against the real difference in Mehl et al., arXiv:2010.07168). So a metal's formation energy can be about 0.1 eV too high for each Sn atom, as our fit to measured intermetallics also finds, with a wide scatter. That changes its energy above the hull only where elemental Sn is a competing phase."], "structure": {"cell": {"a": 6.385, "b": 3.405, "c": 17.2, "beta": 90.9}, "sites": [["Ni", "1a", 0, 0, 0], ["Ni", "1h", 0.5, 0.5, 0.5], ["Ni", "2m", 0.0036, 0, 0.6701], ["Ni", "2n", 0.4934, 0.5, 0.8314], ["Sn", "2m", 0.3491, 0, 0.5942], ["Sn", "2m", 0.3534, 0, 0.9298], ["Sn", "2m", 0.3588, 0, 0.2638], ["Sn", "2n", 0.1461, 0.5, 0.4281], ["Sn", "2n", 0.1487, 0.5, 0.0982], ["Sb", "2n", 0.1358, 0.5, 0.7671]], "relaxed_in": "r²SCAN", "starting_structure": "a calculated one from the Alexandria database"}, "values": {"filled_shells": {"Ni 3d": {"electrons_per_atom": 8.9, "centre_eV": -2.15, "lower_mark_eV": -3.3, "upper_mark_eV": -1.2}, "Sn 5s": {"electrons_per_atom": 1.6, "centre_eV": -7.05, "lower_mark_eV": -9.7, "upper_mark_eV": -2.7}, "Sn 5p": {"electrons_per_atom": 2.5, "centre_eV": -3.12, "lower_mark_eV": -7.9, "upper_mark_eV": -0.6}, "Sb 5s": {"electrons_per_atom": 1.7, "centre_eV": -9.44, "lower_mark_eV": -11.5, "upper_mark_eV": -4.3}, "Sb 5p": {"electrons_per_atom": 3.3, "centre_eV": -3.33, "lower_mark_eV": -7.0, "upper_mark_eV": -0.7}}, "states_at_the_fermi_level_per_eV_per_atom": 0.42, "mean_states_per_eV_per_atom_in_ranges_from_the_fermi_level": {"−1.5 to 0 eV": 0.64, "−0.3 to 0 eV": 0.46, "0 to 0.3 eV": 0.41, "0 to 1.5 eV": 0.39}, "shares_at_the_fermi_level_percent": {"Sn 5p": 53, "Ni 3d": 22, "Sb 5p": 11, "Sn 5s": 7, "Sb 5s": 1, "the rest": 6}, "states_at_the_fermi_level_per_eV_per_atom_of_its_element": {"Ni 3d": 0.27, "Sn 5s": 0.055, "Sn 5p": 0.4, "Sb 5s": 0.045, "Sb 5p": 0.4}}, "ground_state": {"method": "r²SCAN", "program": "our DFT code", "energy_above_hull_meV_per_atom": 77, "magnetic_order": "none"}, "notes_on_the_results": {"notes": ["Within 1.5 eV of the Fermi level the density of states, per eV and atom and averaged over about 0.1 eV, is highest (1.04) at −1.40 eV. Within 1.5 eV of the Fermi level it is lowest (0.32) at +0.60 eV."]}, "run_times": {"this_property": ["Our DFT code, r²SCAN single point with density of states (18 atoms, 180 k-points, 836-point k-mesh for the density of states): 2.3 min on 16 vCPUs (Intel Xeon)."]}}